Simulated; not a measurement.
{"material": "amorphous Si₆₈Ca₂₆Mg₆ oxide", "nominal_atomic_percent": {"Ca": 9.7, "Mg": 2.24, "O": 62.69, "Si": 25.37}, "how_its_cells_were_made": "The learned potential PET-MAD-S 1.6 cooled 6 melts of about 100 atoms (starting temperature 3500 to 4200 K) at 77 to 93 K/ps, with its pressure corrected to DFT's, to 45% of their starting temperature, and then to 300 K in a few ps. VASP, in r²SCAN+rVV10 without spin, then relaxed each glass's atoms and volume at 0 K. Springs kept the hot anions from pairing. So fast a quench leaves more disorder than a real glass has, and the composition may really crystallise or unmix.", "cells": 6, "density": {"method": "The volume that VASP's r²SCAN+rVV10 gave after the learned potential's quench.", "known_error": "It was 4% from the measured density (root mean square) in 45 oxide glasses and dense films.", "g_per_cm3": 2.56}, "thermal_conductivity": {"method": "Calculated by the harmonic theory of Allen and Feldman, in r²SCAN+rVV10 without spin, by our plane-wave PAW DFT code. That relaxed each cell's atoms again at its volume, to 0.003 eV/Å, and found its force constants by perturbation theory, at 500 eV and Γ. They were interpolated to 4×4×4 wavevectors, with the long-ranged forces of the Born charges. A mode's diffusivity sums its couplings to the others by the heat flux, and we gave that sum's delta function a Gaussian's standard deviation of 1.3 to 1.4 meV, which is four spacings of the lower half of the modes. The modes have Bose–Einstein statistics, and the structure is frozen at every temperature. Anharmonicity, the long free paths of sound waves, any electrons' heat and a film's interfaces are left out.", "known_error": "It usually reads low, and it failed its check on films. For about 55 bulk oxide glasses at room temperature, it gave a median 0.8 of the measured value, and 0.65 to 1.1 for eight in ten. About a quarter of those were measured as diffusivities, which we multiplied by our own heat capacities. For 19 oxide and nitride films the median was 0.8 too, but that range was 0.5 to 1.6, and it predicted the changes between one laboratory's films no better than assuming none. In–Zn and In–Ga–Zn oxides read 0.45 to 0.75, and no oxide of Hf or Zr could be checked. Other temperatures are nearly unchecked, and the cold values can be much lower still, as Si₃N₄'s was at 100 K.", "numerical_tests": "In tests on three to fourteen oxide cells each, other k-points, a higher cutoff or HSE06 moved the value at 300 K by under 2%. Twice the atoms moved Al₂O₃'s by 2%, and SiO₂'s by −1 ± 8%. VASP's force constants, with our own sum, agreed within 3% in two cells.", "cautions": ["Some of these results are doubtful; see the notes after them."], "at_300_k_w_per_m_k": 0.863, "its_standard_error_over_the_cells": 0.01, "by_cell_at_300_k_w_per_m_k": {"1": 0.844, "2": 0.843, "3": 0.907, "4": 0.908, "5": 0.855, "6": 0.821}, "thermal_diffusivity_at_300_k_mm2_per_s": 0.455, "by_temperature_w_per_m_k": {"100 K": 0.456, "150 K": 0.62, "200 K": 0.73, "250 K": 0.806, "300 K": 0.863, "400 K": 0.939, "500 K": 0.987, "600 K": 1.02}, "notes_on_the_results": {"cautions": ["In cells 2 and 3, some interpolated modes away from Γ are imaginary, and are left out."]}}, "minimum_thermal_conductivity": {"method": "Cahill and Pohl's formula, for comparison, with the speeds of sound from Voigt's averages of VASP's r²SCAN+rVV10 elastic constants. For those a learned potential proposed how the ions follow a strain.", "known_error": "For about 75 oxides and nitrides, the value at 300 K was a median 1.0 times the measured one, and 0.7 to 1.6 for eight in ten. Such cells' Young's moduli average about a fifth under the measured ones, so the speeds are probably a tenth low.", "longitudinal_and_transverse_speeds_km_per_s": [5.65, 3.2], "at_300_k_w_per_m_k": 1.0, "at_high_temperature_w_per_m_k": 1.2}, "thermodynamics": {"method": "Our harmonic sums over the same r²SCAN+rVV10 modes of our DFT code, at constant volume.", "known_error": "They weren't checked against measurements. They leave out anharmonicity, expansion, the glass transition and the configurational entropy.", "heat_capacity_j_per_g_k": {"100 K": 0.285, "150 K": 0.438, "200 K": 0.561, "250 K": 0.659, "300 K": 0.74, "400 K": 0.86, "500 K": 0.939, "600 K": 0.992}, "vibrational_entropy_at_300_k_j_per_k_and_mole_of_atoms": 16.0, "zero_point_energy_mev_per_atom": 93.3}, "vibrations": {"method": "Our sums over the same harmonic r²SCAN+rVV10 modes and Allen–Feldman diffusivities of our DFT code, with the cells pooled. A participation ratio is 1 where all atoms share a mode's energy equally.", "known_error": "They weren't checked against measurements. In four cells of various glasses, VASP's wavenumbers agreed within about 5 cm⁻¹ (root mean square). So small a cell describes the lowest band poorly, and overstates a localised mode's participation ratio.", "columns": ["per cent of the modes", "their mean diffusivity in mm²/s", "per cent of the conductivity at 300 K", "their mean participation ratio at Γ", "per cent of the infrared intensity at Γ, by the Born charges of every cell"], "by_wavenumber_per_cm": {"0 to 100": [6.8, 0.858, 19.8, 0.4, 0.5], "100 to 200": [14.3, 0.637, 29.9, 0.41, 2.3], "200 to 300": [14.1, 0.483, 20.7, 0.42, 4.3], "300 to 400": [13.0, 0.351, 12.5, 0.45, 5.5], "400 to 500": [12.4, 0.301, 8.8, 0.43, 12.2], "500 to 600": [6.8, 0.24, 3.3, 0.34, 4.3], "600 to 700": [4.4, 0.2, 1.4, 0.3, 3.6], "700 to 800": [5.3, 0.186, 1.3, 0.24, 4.5], "800 to 900": [3.0, 0.066, 0.2, 0.12, 4.7], "900 to 1000": [6.1, 0.106, 0.5, 0.12, 23.0], "1000 to 1100": [8.6, 0.218, 1.1, 0.21, 23.6], "1100 to 1200": [4.3, 0.256, 0.5, 0.14, 9.5], "1200 to 1300": [0.8, 0.127, 0.0, 0.04, 2.1]}}, "dielectric_response": {"method": "Perturbation theory in r²SCAN+rVV10 by our DFT code, on a shifted 2×2×2 mesh, with the ions' part from the harmonic modes at Γ. One soft mode can dominate that part in a cell, so these are medians over every cell.", "known_error": "These weren't themselves checked against measurements. In 356 oxide cells both constants were a median 2% above those of a method in VASP, whose static constant erred by about 25% against measured oxides. That one was 1.6 to 1.8 times too high for five of nine films with much La or Zr, and only 0.4 to 0.6 of the four highest measured constants, those of Nb₂O₅, SrTa₂O₆, LaLuO₃ and a bismuth borate.", "electronic_dielectric_constant": 2.43, "static_dielectric_constant": 6.69, "mean_born_charges_e": {"Ca": 2.32, "Mg": 1.98, "O": -1.7, "Si": 3.13}}, "run_times": ["r²SCAN+rVV10 relaxation, perturbation theory with a field and Allen–Feldman sums in our DFT code, 6 runs (99 to 102 atoms): 401 to 533 s each on 16 vCPUs (AMD EPYC)."]}